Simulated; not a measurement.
{"formula": "C4H6N2O4", "space_group": "P-1", "property": "effective masses", "method": {"name": "r²SCAN+rVV10 without spin–orbit coupling or phonons, as the bare bands' conductivity masses, averaged over each edge's carriers at 300 K", "program": "The DFT code and BoltzTraP2 26.3.1"}, "notes": ["A carrier's mass is the harmonic mean over directions.", "The distance to the next band is the least at one k-point, among the states within 0.1 eV of the edge.", "Values are capped at 50 mₑ. A heavier mass is only rough, and the interpolation's noise can make it far too light.", "Coordinates of k are in the reciprocal axes of the conventional cell.", "The remaining notes are on the crystal's structure and ground state.", "In a crystal of molecules, the gap in r²SCAN+rVV10 was typically 35 to 45% narrower than by G₀W₀ in our tests."], "caution": "Some of these results are doubtful; see the notes after them.", "structure": {"cell": {"a": 5.39, "b": 7, "c": 8.093, "alpha": 69.3, "beta": 87.58, "gamma": 73.84}, "sites": [["C", "2i", 0.0056, 0.3929, 0.249], ["C", "2i", 0.092, 0.5955, 0.2068], ["C", "2i", 0.3358, 0.7574, 0.5885], ["C", "2i", 0.382, 0.783, 0.0648], ["H", "2i", 0.0926, 0.9446, 0.7027], ["H", "2i", 0.2275, 0.9203, 0.9868], ["H", "2i", 0.268, 0.4776, 0.6064], ["H", "2i", 0.3402, 0.0472, 0.5906], ["H", "2i", 0.4313, 0.8045, 0.185], ["H", "2i", 0.4517, 0.2443, 0.0131], ["O", "2i", 0.0218, 0.2615, 0.7431], ["O", "2i", 0.1099, 0.2537, 0.1905], ["O", "2i", 0.2954, 0.5927, 0.1115], ["O", "2i", 0.4734, 0.277, 0.4996], ["N", "2i", 0.1986, 0.6047, 0.6466], ["N", "2i", 0.252, 0.928, 0.6328]], "relaxed_in": "r²SCAN+rVV10", "starting_structure": "a measured one from the Crystallography Open Database"}, "values": {"electron_mass_mₑ": 5.5, "electron_masses_by_direction_mₑ": {"at 13° from [101]": 3.3, "at 14° from [10−1]": 5.5, "at 9° from the normal to the ac plane": 19}, "electron_density_of_states_mass_mₑ": 7.0, "effective_density_of_conduction_states_at_300_K_per_cm3": 4.7e+20, "conduction_bottom_at": "zone-boundary point k = (0.5, 0.5, 0.5)", "distance_to_the_next_conduction_band_eV": 0.05, "hole_mass_mₑ": 4.9, "hole_masses_by_direction_mₑ": {"at 19° from [11−1]": 2.8, "at 18° from [1−1−1]": 4.1, "at 16° from [1−11]": "over 50"}, "hole_density_of_states_mass_mₑ": 9.3, "effective_density_of_valence_states_at_300_K_per_cm3": 7.1e+20, "valence_top_at": "near k = (0.32, 0.46, 0.15)", "distance_to_the_next_valence_band_eV": 0.02}, "ground_state": {"method": "r²SCAN+rVV10", "program": "dft", "energy_above_hull_meV_per_atom": 151, "magnetic_order": "none"}, "notes_on_the_results": {"notes": ["Holes, whose edge lies at a point near k = (0.32, 0.46, 0.15): 2.80 mₑ at 19° from [11−1], 4.11 at 18° from [1−1−1] and 62 at 16° from [1−11], with a harmonic mean of 4.86. Their density-of-states mass, with all bands and valleys, is 9.28 mₑ. At the edge's own wavevector, the next band lies 0.24 eV lower. Among the states within 0.1 eV of the edge, that vertical distance falls to about 0.02 eV.", "HSE06 puts the valence top at zone-boundary point k = (0, 0.5, 0.5), so the holes' masses may differ from these.", "The remaining notes are on the crystal's structure and ground state.", "Its volume ends 6% smaller than in the measured structure from which it began. The calculation leaves out thermal and zero-point expansion."], "on_the_method": {"known_error": "We have no test on crystals of molecules or on bands as narrow as its electrons' and holes', whose masses depend strongly on the functional, and whose real carriers often hop as small polarons."}}, "run_times": {"this_property": ["r²SCAN+rVV10 single point with band energies, 6 runs (32 atoms, 45 k-points): from 4 s (bands at 1 k-point) to 16 s (bands at 320 k-points) on 16 vCPUs (AMD EPYC), summing to 67 s.", "BoltzTraP2, band interpolation and Boltzmann transport (32 atoms, 5 bands, 427 irreducible k-points): 9 s on 4 vCPUs (AMD EPYC).", "Together these used 18 vCPU-minutes."]}}